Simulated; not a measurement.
{"series": "the O 1s line of O that is bonded to two Hf and one Ti at an interface, from that of the amorphous HfO₂ there, by the stack", "what_changes": "the stack, and the atom's own place and strain", "about": "These values are gathered from the members' own records, and the series may have further members that aren't given here. A pair of members is compared in the methods that have both. The methods disagree on it if two put it in opposite orders, each by more than any stated margin, and it's otherwise too close to tell if one is within that margin. Signs are counted likewise. A percentage is null where the mean size is within the margin. Agreement between methods doesn't show that they're right.", "quantities": [{"quantity": "its shift, in eV", "methods_and_checks": ["XPS binding energies by ΔSCF in VASP 6.6.1, with plane waves to 420 eV and PAW potentials, in the meta-GGA r²SCAN, the meta-GGA LAK and the GGA PBEsol, each self-consistent. A binding energy is the total energy with one core electron taken from one atom, less the ground state's, with the atoms held. The valence electrons relax about the hole. The hole is spherical and has no spin, and the other core electrons are frozen, so there are no multiplets, spin–orbit splittings, satellites or widths. The structures were relaxed beforehand in our DFT code's r²SCAN. The runs have the one k-point (¼, ¼, 0), 0.2 eV of Gaussian smearing and no spin. The electron goes to the Fermi level, so the cell stays neutral. The hole's periodic images are removed by this study's own model of a Gaussian charge between grounded plates, with the oxide's calculated optical permittivity. The metal's electrons screen the hole, partly on its own atom, whose gain is counted in the bands within about 1 eV of the Fermi level. Holes are made only in the metal and within about 5.5 Å of it, since in so small a cell a further one and its images can pull the oxide's conduction band down to the Fermi level. Each binding energy is calculated as a difference from the same line in a gas, and put on an absolute scale by the measured O 1s at 539.9 eV in H₂O (as given in Huang, J. Chem. Theory Comput., 20, 7990, 2024). A shift uses no measured value. Against measurements, this study's HSE06 values (r²SCAN's at metals) were off on average by 0.32 eV (28.4%) in 55 shifts of atoms at interfaces or defects (with the right sign in 50 of the 51 of 0.3 eV or more), 0.33 eV (12.1%) in 16 shifts between layers (with the right sign in 16 of the 16 of 0.3 eV or more) and 0.42 eV (42% of a typical shift of 1 eV) in 38 lines counted from another element's or from a metal's Fermi level. Our marks are 25% with nine right signs in ten for each of the first two groups, and 0.5 eV for the third. By those, the first misses. Without GeO₂'s values, whose miss led us to change Ge's PAW file, the first group was 0.29 eV (26.6%) off, and the first misses. 49 more measured values have no calculated one. A measured peak's assignment to a bonding is itself often inferred, and some were measured on another shell, as Ga's and Ge's 3d. Of the shifts in the first two groups, O's 12 were 0.50 eV (32.1%) off. As a test of the frozen core, HSE06's shifts between gas molecules were set against all-electron ΔSCF in PySCF: O 1s was, on average over 15 shifts, 0.02 eV (1%) off. Each value is one atom's, in one small model, and atoms of one bonding differ by a few tenths of an eV in a glass. The core is frozen but for the hole."], "members": [{"member": "O184 in a stack of amorphous HfO₂ between TiN(001) electrodes, 2.1 Å into the amorphous HfO₂ from the electrode's outer plane at interface 1", "note": "At a gate the oxide's mean line has the screening of up to three holes, which the metal screens unevenly, so it's uncertain by a few tenths of an eV.", "r²SCAN": -0.67, "LAK": -0.67, "PBEsol": -0.64}, {"member": "O218 in a stack of amorphous HfO₂ between Ti₃AlC(001) electrodes, 2.0 Å into the amorphous HfO₂ from the electrode's outer plane at interface 1", "note": "At a gate the oxide's mean line has the screening of up to three holes, which the metal screens unevenly, so it's uncertain by a few tenths of an eV.", "r²SCAN": -0.56, "LAK": -0.6, "PBEsol": -0.51}, {"member": "O224 in a stack of amorphous HfO₂ and amorphous SiO₂ between TiN(001) electrodes with 1.7 more O per nm², 2.0 Å into the amorphous HfO₂ from the electrode's outer plane at interface 1", "note": "The clean stack has fields of its own, which a charged defect feels: its bands fall towards the boundary between the oxides from both sides, by about 1.2 eV through the SiO₂. At a gate the oxide's mean line has the screening of up to three holes, which the metal screens unevenly, so it's uncertain by a few tenths of an eV.", "r²SCAN": -0.52, "LAK": -0.54, "PBEsol": -0.47}, {"member": "O282 in a stack of amorphous HfO₂ between TiN(001) electrodes with 5.2 more O per nm², 1.9 Å into the amorphous HfO₂ from the electrode's outer plane at interface 1", "note": "In r²SCAN this glass's bands lie about 0.3 eV higher in its middle than near its faces, which a charged defect feels. At a gate the oxide's mean line has the screening of up to three holes, which the metal screens unevenly, so it's uncertain by a few tenths of an eV.", "r²SCAN": 0.05, "LAK": 0.08, "PBEsol": 0.0}, {"member": "O286 in a stack of amorphous HfO₂ between TiN(001) electrodes, 2.2 Å into the amorphous HfO₂ from the electrode's outer plane at interface 2", "note": "At a gate the oxide's mean line has the screening of up to three holes, which the metal screens unevenly, so it's uncertain by a few tenths of an eV.", "r²SCAN": -0.34, "LAK": -0.34, "PBEsol": -0.31}], "agreement": {"margin": 0.1, "all methods": {"on_each_member's_sign": {"agree": 4, "disagree": 0, "too_close_to_tell": 1}, "on_each_pair's_order": {"agree": 8, "disagree": 0, "too_close_to_tell": 2}}, "LAK against r²SCAN": {"on_each_member's_sign": {"agree": 4, "disagree": 0, "too_close_to_tell": 1}, "on_each_pair's_order": {"agree": 8, "disagree": 0, "too_close_to_tell": 2}, "mean_difference": -0.006, "mean_absolute_difference_as_percent_of_the_mean_size": 4.2, "mean_absolute_difference_in_changes_between_members_as_percent_of_their_mean_size": 9.6}, "PBEsol against r²SCAN": {"on_each_member's_sign": {"agree": 4, "disagree": 0, "too_close_to_tell": 1}, "on_each_pair's_order": {"agree": 9, "disagree": 0, "too_close_to_tell": 1}, "mean_difference": 0.022, "mean_absolute_difference_as_percent_of_the_mean_size": 9.8, "mean_absolute_difference_in_changes_between_members_as_percent_of_their_mean_size": 13.3}}}]}